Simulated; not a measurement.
{"formula": "FeS2", "space_group": "Pa-3", "property": "sound speeds, the Debye temperature, and rough estimates of the thermal conductivity", "method": {"name": "Christoffel's equation for sound, starting from the crystal as relaxed in BEEF-vdW", "program": "VASP 6.6.1", "run_in": "BEEF-vdW", "by_quantity": ["Debye temperature, longitudinal speed of sound, transverse speed of sound: BEEF-vdW, from the elastic constants"], "in_general": "The elastic constants, from strained cells in the ground state's own method, give the speeds and the Debye temperature. Cahill's model gives the conductivity of a glass, and Slack's formula a rough one for the crystal, with no scattering calculated and the anharmonicity guessed from Poisson's ratio. In our test on 51 measured crystals, with r²SCAN's elastic constants, Slack's was typically off by a factor of 2.6, either way. The ground state's own program gives the stresses. Our own scripts fit the elastic constants to them, and apply the published formulas."}, "structure": {"cell": {"a": 5.439}, "sites": [["Fe", "4a", 0, 0, 0], ["S", "8c", 0.3841, 0.3841, 0.3841]], "relaxed_in": "BEEF-vdW", "starting_structure": "a measured one from the Crystallography Open Database"}, "values": {"longitudinal_sound_speed_of_a_polycrystal_in_km/s": 7.94, "shear_sound_speed_of_a_polycrystal_in_km/s": 5.09, "Debye_mean_of_the_sound_speeds_in_km/s": 5.56, "highest_sound_speed_in_any_direction_in_km/s": 8.61, "lowest_sound_speed_in_any_direction_in_km/s": 4.63, "acoustic_impedance_of_a_polycrystal_in_MRayl": 39.3, "Debye_temperature_from_the_elastic_constants_in_K": 697, "least_lattice_thermal_conductivity_at_300_K_by_Cahill's_model_in_W/(m_K)": 1.36, "lattice_thermal_conductivity_at_300_K_by_Slack's_formula_in_W/(m_K)": 55.3}, "notes_on_the_results": {"notes": ["Sound, from the elastic constants by VASP's BEEF-vdW: in a polycrystal 7.94 km/s lengthwise and 5.09 in shear, from a bulk modulus of 141 GPa, a shear modulus of 128 GPa and a density of 4.95 g/cm³. Its acoustic impedance is 39.3 MRayl.", "The three waves' speeds in km/s are 8.61, 4.63 and 4.63 along a. Over all directions they range from 4.63 to 8.61.", "Debye temperature: 697 K, from a mean speed of 5.56 km/s, which is over the single crystal's directions and weights the slowest waves most.", "Cahill's model gives 1.36 W/(m K) at 300 K for the conductivity that its lattice would have as a glass, which is roughly the least that it could have.", "Slack's formula gives 55 W/(m K) at 300 K, for 12 atoms in the primitive cell and a Grüneisen parameter of 1.12, which is only guessed from Poisson's ratio, 0.15. No scattering of phonons was calculated."]}, "run_times": {"this_calculation": ["The learned potential PET-OMat, finite-difference Hessian to precondition DFT's relaxation, 2 runs (12 atoms): 9 s each on 4 vCPUs (Intel Xeon).", "VASP, BEEF-vdW relaxation in a fixed cell for the elastic constants, 2 runs (12 atoms, 432 k-points, 3 steps): 9.8 to 9.9 min each on 16 vCPUs.", "Together these used 5.3 vCPU-hours."]}}